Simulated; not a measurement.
{"molecule": "NbF3Cl2", "what": "The cross section and rate for the ionisation of dichlorotrifluoroniobium by electrons, with its polarisability, in the gas", "formula": "Cl2F3Nb", "about": "Each species is calculated as one molecule in vacuum, in its lowest form found. Molecules are chosen to fill series, and some have never been made.", "series": ["The ions of MF3Cl2, in the gas", "The ions of NbFₙCl2, in the gas", "The ions of NbF₅₋ₙClₙ, in the gas", "The ions of NbF3Clₙ, in the gas"], "method": {"structure": "The lowest form found of the neutral, a singlet, from starts that the learned potential OrbMol-v2 proposed. It was relaxed in ωB97X-D3(BJ), in PySCF.", "cross_section": "The binary-encounter-Bethe (BEB) model of Kim and Rudd (Phys. Rev. A 50, 3954), a formula with no fitted constant, on the binding and kinetic energies of Hartree–Fock orbitals from PySCF 2.15.1. Those are in def2-TZVP. The level with the largest share (68%) of the orbital that ωB97X-D3(BJ)'s ion lacks is moved to ωB97M-V's vertical ionisation energy, as is any that lies above that, and the others keep Hartree–Fock's energies, which are often too deep. The rates depend strongly on those levels, so they're rougher than the peak. It's the total over all the ions that a collision gives, but leaves out excitation followed by autoionisation. Orbitals of like energies are listed together. Atoms beyond Ne have that basis uncontracted, and SBKJC core potentials, after Huo and Kim (Chem. Phys. Lett. 319, 576). Ionisation from those cores is left out.", "on_G₀W₀'s_levels": "The same sum, on ωB97X-D3(BJ)'s orbitals in that basis, with their binding energies from PySCF's G₀W₀ (density-fitted, by analytic continuation), and with no level moved. Each estimates a band of the photoelectron spectrum, without spin–orbit coupling, though beyond about 20 eV a real band often breaks up into satellites. Levels that DFT puts deeper than 40 eV only keep DFT's energies, and are marked so. A level's make-up is Löwdin's, in the free atoms' orbitals.", "dipole_and_polarisability": "ωB97M-V without its VV10 term, in PySCF, with all electrons in x2c-TZVPPall and diffuse functions. The polarisability is the electronic part alone, from the dipole in small static fields."}, "checks_against_measurements": ["On 1 measured peak cross section of a transition metal's compound, BEB on Hartree–Fock's levels is off by 0.30 Å² (2.0%), but that is too few to judge. BEB on G₀W₀'s levels is off by 9.7%.", "The rates, and the cross sections away from the peak, aren't checked.", "On 23 measured first photoelectron bands of transition metals' compounds (mostly closed shells), G₀W₀ is off by a mean of 0.25 eV (2.6%) and at most 0.7 eV, which passes the limit of 5% that was set beforehand. Their deeper levels aren't checked.", "On 16 measured polarisabilities (of hydrides, halides, three metallocenes and OsO4), ωB97M-V is off by a mean of 0.31 Å³ (3.6%), which passes the limit of 6% that was set beforehand, as do its trends. It had no case like this one, so this counts as unchecked."], "vertical_ionisation_energy_eV": {"ωB97M-V": 12.62, "PBE0-D3(BJ)": 12.28, "r²SCAN-D4": 11.95, "B2GP-PLYP-D3(BJ)": 12.56, "CCSD(T)": 12.63}, "Hartree–Fock_orbitals_[binding_eV,kinetic_eV,electrons]": [[13.8, 24.2, 2], [13.9, 30.6, 2, "moved to the ionisation energy"], [14.0, 26.8, 2], [14.5, 25.6, 2], [15.5, 34.2, 2], [16.0, 26.9, 2], [17.7, 87.7, 4], [18.0, 80.9, 4], [19.1, 73.7, 4], [19.6, 81.6, 2], [20.0, 72.7, 2], [20.7, 78.7, 2], [30.6, 16.3, 4], [41.8, 107.1, 2], [43.2, 104.8, 4], [52.3, 47.5, 6], [81.6, 31.4, 2], [716.1, 1013.4, 6]], "BEB_cross_section_Å²": {"15 eV": 0.361, "20 eV": 2.23, "30 eV": 5.97, "50 eV": 9.61, "70 eV": 10.9, "100 eV": 11.3, "200 eV": 9.73, "500 eV": 6.12, "1000 eV": 3.83}, "its_peak": {"eV": 95, "Å²": 11.3}, "BEB_rate_coefficient_for_Maxwellian_electrons_m³_per_s": {"kT = 2 eV": {"value": 5.9e-17, "with_the_methods'_highest_and_lowest_ionisation_energies": [5.9e-17, 7.1e-17]}, "kT = 3 eV": {"value": 8.2e-16, "with_the_methods'_highest_and_lowest_ionisation_energies": [8.2e-16, 9e-16]}, "kT = 5 eV": {"value": 8e-15, "with_the_methods'_highest_and_lowest_ionisation_energies": [8e-15, 8.5e-15]}, "kT = 10 eV": {"value": 5.6e-14, "with_the_methods'_highest_and_lowest_ionisation_energies": [5.6e-14, 5.8e-14]}}, "on_G₀W₀'s_levels": {"G₀W₀_levels_[binding_eV,kinetic_eV,electrons,make-up]": [[12.8, 36.0, 2, "82% Cl 3p"], [12.9, 25.3, 2, "97% Cl 3p"], [12.9, 30.7, 2, "89% Cl 3p"], [13.4, 29.6, 2, "86% Cl 3p"], [14.1, 44.2, 2, "62% Cl 3p, 25% F 2p"], [14.7, 29.5, 2, "74% Cl 3p"], [15.1, 88.9, 4, "95% F 2p"], [15.4, 78.3, 4, "90% F 2p"], [16.5, 68.7, 4, "72% F 2p, 20% Nb 4d"], [16.9, 81.3, 2, "83% F 2p"], [17.2, 69.6, 2, "77% F 2p, 21% Nb 4d"], [17.7, 79.2, 2, "77% F 2p"], [25.5, 16.4, 4, "90% Cl 3s"], [35.6, 110.2, 2, "93% F 2s"], [36.6, 106.6, 4, "86% F 2s"], [46.2, 46.2, 6, "94% Nb 4p", "DFT's"], [71.3, 31.3, 2, "97% Nb 4s", "DFT's"], [674.4, 1012.9, 6, "100% F 1s", "DFT's"]], "BEB_cross_section_Å²": {"15 eV": 0.659, "20 eV": 3.39, "30 eV": 7.74, "50 eV": 11.8, "70 eV": 13.2, "100 eV": 13.4, "200 eV": 11.4, "500 eV": 7.11, "1000 eV": 4.42}, "its_peak": {"eV": 90, "Å²": 13.5}, "BEB_rate_coefficient_for_Maxwellian_electrons_m³_per_s": {"kT = 2 eV": 9.8e-17, "kT = 3 eV": 1.3e-15, "kT = 5 eV": 1.1e-14, "kT = 10 eV": 7.4e-14}, "agreement": "Its first level, at 12.75 eV, is 1% above ωB97M-V's vertical ionisation energy without its spin–orbit shift. Its peak is 20% above that on Hartree–Fock's levels, and its rate at kT = 3 eV is 53% above theirs."}, "in_ωB97M-V": {"dipole_moment_D": 0.63, "mean_polarisability_Å³": 10.6}, "atoms_in_ωB97X-D3(BJ)_Å": "Nb 0.000 0.000 0.000; F -0.747 -0.718 -1.550; F 0.093 -1.716 0.644; F 0.746 0.554 1.616; Cl 1.694 0.918 -1.169; Cl -1.805 1.313 0.327", "run_times": ["ωB97X-D3(BJ) relaxations of a neutral species, with its vibrations, and its single points in four functionals and with spin–orbit coupling, and its ions at that structure, its Hartree–Fock orbitals and its dipole in small fields, in PySCF (6 atoms): 889 s on 8 vCPUs (AMD EPYC).", "ωB97X-D3(BJ) single points of a neutral and its cation, with the neutral's Hartree–Fock orbitals and G0W0 levels, in PySCF (6 atoms): 115 s on 4 vCPUs (AMD EPYC)."]}